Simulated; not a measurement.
{"step": "the O vacancy + H₂ → 2 H on its cations", "site": "a vacancy of O", "place": "1.7 Å into the amorphous HfO₂ from interface 2, amorphous In₂O₃ over amorphous HfO₂", "stack": "amorphous HfO₂ on amorphous In₂O₃", "series": ["the reactions of one O vacancy (at O81, a vacancy of O) in a stack of amorphous HfO₂ on amorphous In₂O₃, by the reagent", "the step the O vacancy + H₂ → 2 H on its cations, at the O vacancy of amorphous HfO₂ in a stack of amorphous HfO₂ on amorphous In₂O₃, by its depth at interface 2, amorphous In₂O₃ over amorphous HfO₂"], "model": "The clean cell has 250 atoms and is 11.0 × 11.0 Å in the plane. It repeats 14 Å of amorphous In₂O₃ and 12 Å of amorphous HfO₂, with no vacuum. The periodic stack has 14 Å of amorphous In₂O₃ and 12 Å of amorphous HfO₂, with two abrupt interfaces and no hydrogen. Both glasses were melted and quenched together, with walls to keep their cations from mixing, on the learned potential NEP89, and then annealed on the learned potential PET-MAD, while a restraint kept the layers from polarising along the normal. This one was chosen from 8 that r²SCAN relaxed, by their energies, gaps, built-in fields and odd coordinations. r²SCAN aged it by keeping whichever of 420 local disturbances lowered it without ordering the glass further, and relaxed its atoms and its period at a fixed area. It is one model of many possible local structures.", "method": "Plane-wave PAW DFT in our DFT code, with waves that fade out about a cutoff of 510 eV and end at 561, the one k-point (¼, ¼, ¼) and 0.01 eV of Gaussian smearing. A model of springs sketched routes for this step, with its possible partners and the sides from which they meet. A learned potential followed those, and proposed 2 routes. The meta-GGA r²SCAN took a single point at each one's top, and relaxed the ends of each, with all atoms free in a fixed lattice. It ran a climbing-image nudged elastic band of five inner images on 1 of them. The values in the screened hybrid HSE06, the double range-separated hybrid HISS, r²SCAN+rVV10 and the GGA RPBE are single points on r²SCAN's structures. The periodic images of each stage's fitted dipole are removed by this study's own model of layered dielectrics. Every functional's start, top and end were solved with a search for lower electronic states. This is one step at one site of one model, and another mechanism can be lower. The energies have no vibrations, tunnelling or temperature.", "known_errors": "Against 10 measured activation energies of H₂'s reaction with dangling bonds and of the H's loss, with zero-point terms, HSE06 was 0.35 eV off on average (16% of their size). That missed our marks, but beat predicting no change between like cases. The others' mean misses were: HISS 0.36 eV (17%), r²SCAN 0.39 eV (18%). At the Si and Ge of a channel, its barriers counted from H₂ in the gas were on average 0.33 eV too low (21%), and its energies to free an H atom 0.48 eV too high (18%). Some of the measured barriers count from H₂ dissolved in the oxide, which could move that first error by 0.1 eV (6%) either way. Those are all in Si, SiGe, SiC or SiO₂, and no other material's, passivant's or step's energy was checked. In 162 cases drawn at random, a wider search from another seed found a top over 0.1 eV lower in r²SCAN for 11, by up to 1.05 eV (65% of its barrier). In 124 cases, VASP's r²SCAN barrier on the same structures differed by 0.01 eV on average (0.9%).", "notes": ["In r²SCAN an atom over 5 Å away moves by over 0.4 Å between the ends, so the energies may include a change in the stack itself.", "The hybrids' values are single points on r²SCAN's path.", "In HSE06, HISS, r²SCAN, r²SCAN+rVV10 and RPBE the start has two electrons in the stack's own bands, or on atoms further from the site. Its energy then may depend on this thin cell, so no barrier or reaction energy uses it.", "In HSE06, HISS, r²SCAN, r²SCAN+rVV10 and RPBE the top has an electron in the stack's own bands, or on atoms further from the site. Its energy then may depend on this thin cell, so no barrier or reaction energy uses it."], "conventions": "The reaction energy is the end's less the start's. Each is this route's own local minimum, with the reactants or the products side by side, and their lowest form can lie well under it. Atoms keep their numbers in the clean stack, but for added ones and the site's own H, which follow those, and z runs across the layers. Each near atom is given in one periodic image, so a bond may cross the cell's edge. An IAO charge is an atom's charge in our DFT code's intrinsic atomic orbitals.", "bonds_in_r²SCAN": {"broken": ["In2–O79", "In13–O90", "In28–O67", "In33–O80", "In33–O184", "In38–O126", "In42–O248", "Hf138–O227", "H251–H252"], "formed": ["In2–O216", "In6–O100", "In13–O174", "In14–O248", "In28–O248", "In37–O80", "In42–H252", "Hf138–O215", "Hf148–H251", "Hf167–O246", "Hf170–H251"]}, "paths": {"r²SCAN": {"distance_along_it_angstrom": [0.0, 1.03, 1.92, 2.75, 3.63, 4.72, 5.48], "uncorrected_energy_eV": [0.0, 0.18, 1.45, 0.89, 0.82, 0.65, 0.63], "lengths_angstrom": {"In2–O79": [2.29, 2.33, 2.4, 2.47, 2.73, 2.78, 2.7], "In2–O216": [3.07, 2.9, 2.71, 2.57, 2.34, 2.27, 2.26], "In6–O100": [2.86, 2.75, 2.77, 2.69, 2.59, 2.46, 2.4], "In13–O90": [2.18, 2.19, 2.22, 2.23, 2.23, 2.26, 2.71], "In13–O174": [2.97, 2.93, 2.85, 2.82, 2.85, 2.81, 2.29], "In14–O248": [3.94, 3.8, 3.52, 3.37, 3.0, 2.36, 2.32], "In28–O67": [2.23, 2.24, 2.3, 2.4, 2.89, 2.82, 2.7], "In28–O248": [3.54, 3.33, 3.01, 2.68, 2.24, 2.25, 2.27], "In33–O80": [2.36, 2.85, 2.95, 3.01, 2.95, 3.05, 3.22], "In33–O184": [2.36, 2.47, 2.5, 2.51, 2.46, 2.51, 2.84], "In37–O80": [2.85, 2.41, 2.35, 2.33, 2.37, 2.34, 2.31], "In38–O126": [2.48, 2.56, 2.54, 2.54, 2.62, 2.68, 2.84], "In42–O248": [2.16, 2.16, 2.25, 2.34, 2.83, 3.45, 3.5], "In42–H252": [2.4, 2.39, 1.95, 1.89, 1.79, 1.78, 1.8], "Hf138–O215": [3.28, 3.15, 3.06, 3.02, 2.86, 2.55, 2.42], "Hf138–O227": [2.8, 2.89, 2.9, 2.88, 2.91, 3.04, 3.15], "Hf148–H251": [2.9, 2.67, 2.37, 2.1, 2.16, 2.27, 2.28], "Hf160–H251": [2.3, 2.39, 2.01, 1.93, 1.96, 2.01, 2.01], "Hf167–O246": [2.88, 2.75, 2.54, 2.42, 2.38, 2.38, 2.4], "Hf170–H251": [2.86, 2.52, 2.23, 2.05, 2.07, 2.13, 2.14], "H251–H252": [0.76, 0.75, 1.13, 1.85, 2.06, 2.54, 2.6]}}}, "hydrogen's_vibrations_in_r²SCAN": {"moving_atoms_with_all_others_held": ["H251", "H252"], "harmonic_modes_per_cm": {"start": [398, 504, 641, 785, 1005, 4022], "top": ["743i", 607, 717, 952, 1047, 1366], "end": [612, 759, 994, 1110, 1375, 1563]}, "zero_point_energy_to_add_eV": {"barrier": {"H": -0.165, "D": -0.117}, "reverse_barrier": {"H": -0.107, "D": -0.076}, "reaction_energy": {"H": -0.058, "D": -0.041}}}, "electrons_in_HSE06": {"gap of amorphous In₂O₃, eV": 2.04, "start": {"iao_charges": {"H251": -0.02, "H252": 0.11, "Hf160": 1.48, "Hf170": 1.55, "Hf148": 1.48, "In42": 1.18}}, "top": {"iao_charges": {"H251": -0.14, "H252": -0.06, "Hf160": 1.42, "Hf170": 1.52, "Hf148": 1.45, "In42": 1.07}, "hirshfeld_spins": {"H252": 0.15, "H251": 0.08, "Hf160": 0.07, "In42": 0.07}}, "end": {"iao_charges": {"H251": -0.27, "H252": -0.21, "Hf160": 1.47, "Hf170": 1.49, "Hf148": 1.45, "In42": 1.04}, "localised orbitals over the valence edge of amorphous In₂O₃": [{"eV": 0.55, "spin": "both", "filling": 1.0, "largest_shares": {"H252": 0.3, "O234": 0.13, "O248": 0.11, "O94": 0.08}}]}}, "ends_in_r²SCAN": {"start": [{"atom": "H251", "bonds_angstrom": {"H252": 0.761, "Hf160": 2.296}, "bond_angles_degrees": [83.1]}, {"atom": "H252", "bonds_angstrom": {"H251": 0.761}}, {"atom": "Hf160", "bonds_angstrom": {"O246": 1.984, "O196": 2.025, "O249": 2.066, "O214": 2.123, "O198": 2.156, "H251": 2.296, "O199": 2.341}}, {"atom": "Hf170", "bonds_angstrom": {"O242": 2.01, "O234": 2.078, "O246": 2.09, "O236": 2.106, "O227": 2.113, "O205": 2.186}}, {"atom": "Hf148", "bonds_angstrom": {"O179": 2.0, "O103": 2.034, "O214": 2.073, "O105": 2.102, "O227": 2.11, "O199": 2.159}}, {"atom": "In42", "bonds_angstrom": {"O92": 2.106, "O234": 2.128, "O248": 2.162, "O189": 2.216, "O209": 2.245, "O94": 2.343}}], "end": [{"atom": "H251", "bonds_angstrom": {"Hf160": 2.01, "Hf170": 2.141, "Hf148": 2.277}, "bond_angles_degrees": [97.3, 106.9, 108.4]}, {"atom": "H252", "bonds_angstrom": {"In42": 1.798}}, {"atom": "Hf160", "bonds_angstrom": {"H251": 2.01, "O196": 2.034, "O246": 2.101, "O249": 2.124, "O214": 2.152, "O198": 2.191, "O199": 2.324}}, {"atom": "Hf170", "bonds_angstrom": {"O242": 2.043, "O234": 2.055, "O227": 2.077, "O236": 2.107, "H251": 2.141, "O246": 2.199, "O205": 2.256}}, {"atom": "Hf148", "bonds_angstrom": {"O179": 1.998, "O227": 2.07, "O103": 2.072, "O214": 2.077, "O199": 2.17, "O105": 2.228, "H251": 2.277}}, {"atom": "In42", "bonds_angstrom": {"H252": 1.798, "O92": 2.167, "O189": 2.183, "O234": 2.207, "O94": 2.242, "O209": 2.343}}]}, "near_atoms_in_r²SCAN_angstrom": {"start": {"H252": [-0.44, -0.23, -0.2], "H251": [0.27, -0.1, -0.42], "In42": [-0.25, 1.02, 1.83], "O94": [0.78, -1.09, 1.9], "Hf160": [-0.56, -0.54, -2.51], "O234": [-0.68, 2.33, 0.22], "O199": [1.03, -1.96, -1.53], "O248": [-1.88, -0.26, 1.22], "O196": [-2.08, -1.28, -1.39], "O189": [1.81, 1.74, 1.45], "O246": [-0.83, 1.4, -2.2], "Hf170": [0.68, 2.57, -1.34], "In40": [1.61, -2.56, 0.58], "O179": [3.02, -0.94, 0.13], "Hf148": [2.74, -0.68, -1.83], "O227": [2.39, 1.33, -1.31], "In36": [-1.17, -1.9, 2.29], "In6": [-3.48, -0.21, -0.07], "O214": [1.37, -0.21, -3.31], "Hf138": [3.47, 0.75, 1.21], "O209": [-0.96, 0.08, 3.75], "Hf167": [-2.49, 3.06, -0.55], "O92": [-0.44, 2.67, 3.12], "O198": [-0.82, -2.47, -3.45], "O100": [-3.46, 2.35, 1.19], "O242": [1.56, 4.16, -0.48], "O249": [-1.67, -0.02, -4.17], "O205": [-0.82, 4.15, -1.48], "O236": [0.87, 3.32, -3.3], "In33": [2.38, 3.56, 2.48], "O103": [4.63, -0.03, -2.24], "O105": [3.54, -2.1, -3.16], "Hf168": [4.32, 2.0, -1.97], "In28": [-2.87, 0.56, 4.52], "O215": [-5.03, -1.32, 0.78], "O184": [4.41, 2.36, 2.46], "In14": [-5.04, -1.86, 2.95], "O216": [-4.73, 0.07, 3.74], "O67": [-3.75, 0.7, 6.57], "O80": [3.49, 5.12, 3.87], "In37": [4.39, -3.74, 5.52], "In2": [-4.68, -1.19, 6.54], "O79": [-3.32, -1.67, 8.33], "O126": [-0.34, -0.92, -11.1], "O174": [-4.28, 4.4, -10.65], "In38": [1.08, -2.57, -12.29], "O90": [-1.0, -3.22, -12.6], "In13": [-2.42, -4.79, -12.11]}, "top, those over 0.1 Å from the start": {"H252": [0.0, 0.0, 0.0], "H251": [0.57, 0.33, -0.92], "In42": [-0.32, 0.89, 1.71], "O94": [0.76, -1.21, 1.98], "Hf160": [-0.59, -0.45, -2.37], "O234": [-0.69, 2.44, 0.24], "O248": [-2.24, -0.28, 1.58], "O196": [-2.14, -1.22, -1.29], "O189": [1.86, 1.66, 1.38], "O246": [-1.13, 1.54, -2.15], "Hf148": [2.6, -0.53, -1.81], "O227": [2.51, 1.51, -1.37], "In6": [-3.56, -0.16, 0.0], "O214": [1.28, -0.13, -3.37], "O92": [-0.44, 2.56, 3.04], "O198": [-0.86, -2.39, -3.37], "In33": [2.29, 3.48, 2.31], "O105": [3.45, -2.01, -3.17], "Hf168": [4.43, 2.0, -1.96], "In28": [-2.85, 0.5, 4.42], "O215": [-5.16, -1.29, 0.82], "O184": [4.5, 2.34, 2.5], "O216": [-4.77, -0.1, 3.93], "O80": [3.67, 5.34, 4.13], "In37": [4.39, -3.86, 5.47], "In2": [-4.67, -1.22, 6.39]}, "end, those over 0.1 Å from the start": {"H252": [-1.36, 0.07, 0.72], "H251": [0.57, 0.41, -0.98], "In42": [-0.04, 0.89, 1.63], "O94": [0.64, -1.23, 1.91], "Hf160": [-0.66, -0.43, -2.32], "O234": [-0.59, 2.53, 0.26], "O199": [0.91, -1.93, -1.51], "O248": [-3.09, -0.74, 2.16], "O196": [-2.18, -1.18, -1.2], "O189": [2.02, 1.52, 1.31], "O246": [-1.18, 1.6, -2.12], "In40": [1.47, -2.63, 0.58], "O179": [2.87, -0.97, 0.14], "Hf148": [2.51, -0.49, -1.77], "O227": [2.5, 1.55, -1.45], "In36": [-1.34, -1.99, 2.29], "In6": [-3.54, 0.0, 0.22], "O214": [1.21, -0.12, -3.34], "Hf138": [3.79, 0.49, 1.22], "O209": [-0.88, 0.11, 3.68], "Hf167": [-2.44, 3.0, -0.63], "O92": [-0.16, 2.59, 2.96], "O198": [-0.91, -2.35, -3.34], "O100": [-3.41, 2.22, 1.14], "O249": [-1.7, 0.06, -4.11], "In33": [2.15, 3.37, 2.21], "O103": [4.49, -0.04, -2.16], "O105": [3.39, -1.99, -3.16], "Hf168": [4.43, 2.0, -1.99], "In28": [-2.93, 0.41, 4.11], "O215": [-5.44, -1.11, 0.8], "O184": [4.7, 2.14, 2.46], "In14": [-4.91, -1.96, 2.91], "O216": [-4.95, -0.15, 4.17], "O67": [-3.75, 0.66, 6.68], "O80": [3.74, 5.39, 4.17], "In37": [4.43, -3.81, 5.44], "In2": [-4.75, -1.09, 6.21], "O79": [-3.19, -1.74, 8.33], "O126": [-0.44, -0.75, -11.05], "O174": [-4.17, 4.57, -10.7], "In38": [1.17, -2.67, -12.4], "O90": [-0.9, -3.15, -12.55], "In13": [-2.71, -4.98, -11.71]}}, "run_times": ["r²SCAN relaxation in our DFT code (250 atoms): 114 s on 16 vCPUs (AMD EPYC).", "r²SCAN single point with a search for lower states in our DFT code, 6 runs (249 to 251 atoms): 159 to 823 s each on 32 vCPUs (AMD EPYC, Intel Xeon).", "sketches of the reaction's routes from a model of springs: 5 s on 2 vCPUs (AMD EPYC).", "searches for saddles and their ends with a learned potential, and not DFT (251 atoms): 41 s on one shared H100.", "r²SCAN single point in our DFT code, 2 runs (251 atoms): 79 to 96 s each on 16 vCPUs (AMD EPYC, Intel Xeon).", "r²SCAN relaxation of a reaction's end in our DFT code, 5 runs (249 to 251 atoms): 184 to 343 s each on 16 vCPUs (AMD EPYC, Intel Xeon).", "r²SCAN elastic band in our DFT code (251 atoms): 987 s on 32 vCPUs (AMD EPYC).", "HSE06 single point with a search for lower states in our DFT code, 6 runs (249 to 251 atoms): 56 to 81 s each on one H200.", "HISS single point with a search for lower states in our DFT code, 6 runs (249 to 251 atoms): 73 to 151 s each on one H200.", "RPBE single point with a search for lower states in our DFT code, 6 runs (249 to 251 atoms): 83 to 335 s each on 32 vCPUs (AMD EPYC, Intel Xeon).", "r²SCAN+rVV10 single point with a search for lower states in our DFT code, 6 runs (249 to 251 atoms): 97 to 408 s each on 32 vCPUs (AMD EPYC, Intel Xeon).", "r²SCAN displacements of hydrogen in our DFT code, 3 runs (251 atoms): 514 to 715 s each on 16 vCPUs (AMD EPYC, Intel Xeon)."]}